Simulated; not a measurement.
{"formula": "Ca2AuGa7", "space_group": "P-4m2", "property": "Bader charges", "method": {"name": "r²SCAN, with Bader's analysis of the density", "program": "our DFT code", "known_error": "In our tests on over 100 crystals, our DFT code's and VASP's mean charges of an element differed by 0.01 e in the median, and by about 0.3 e at most, in perchlorates, where our DFT code's match a calculation with all the electrons."}, "notes": ["Sites are numbered by element in the order of the structure's list, and are given only where an element's atoms differ by 0.05 e or more.", "A Bader charge is not an oxidation state: in a salt it's usually smaller, and in an alloy it also counts how the atoms share the space.", "Our own script averages the atoms' charges, and gives any maximum of the density on a bond between two like atoms of a non-metal or metalloid to those atoms.", "Electrons between the atoms, as in an electride, count as an atom's unless the density has a maximum there.", "The values leave out spin–orbit coupling."], "structure": {"cell": {"a": 4.258, "c": 10.882}, "sites": [["Ca", "2g", 0, 0.5, 0.2455], ["Au", "1a", 0, 0, 0], ["Ga", "1b", 0.5, 0.5, 0], ["Ga", "1c", 0.5, 0.5, 0.5], ["Ga", "1d", 0, 0, 0.5], ["Ga", "2g", 0, 0.5, 0.6364], ["Ga", "2g", 0, 0.5, 0.8625]], "relaxed_in": "r²SCAN", "starting_structure": "a calculated one from the Alexandria database"}, "values": {"mean_charges_e": {"Ca": 1.41, "Au": -1.07, "Ga": -0.25}, "charges_of_unlike_sites_e": {"Ga1": -0.03, "Ga2": -0.19, "Ga3": -0.19, "Ga4": -0.5, "Ga5": -0.18}, "mean_basin_volumes_Å3": {"Ca": 14.7, "Au": 25.9, "Ga": 20.3}}, "ground_state": {"method": "r²SCAN", "program": "our DFT code", "energy_above_hull_meV_per_atom": 24, "magnetic_order": "none"}, "notes_on_the_results": {"notes": ["The remaining notes are on the crystal's structure and ground state.", "The crystal lies 24 meV per atom above another structure of this formula, one from the Materials Project in space group P4mm."]}, "run_times": {"this_property": ["Our DFT code, r²SCAN single point with Bader charges (10 atoms, 432 k-points): 40 s on 4 vCPUs (AMD EPYC)."]}}